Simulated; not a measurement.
{"formula": "CdRuCl6", "space_group": "C2/m", "property": "orbital make-up of the electronic states", "method": {"name": "r²SCAN+rVV10, with Löwdin's projections of the states", "program": "our DFT code", "known_error": "In our tests on 61 crystals, our DFT code and VASP agreed within 0.05 eV on a centre and 1 point on a share nine times in ten, but another choice of orbitals often changes a share by 10 to 60% of itself, and typically moves a centre by 0.1 eV, or by 0.3 for an early metal's d and 0.7 for a metal's p."}, "notes": ["Our DFT code projects the states on free atoms' orbitals, made orthogonal by Löwdin's method, and our own script averages over energy, so counts and shares are approximate.", "A shell's centre is the mean energy of the middle 80% of its filled states, over all its element's atoms, and its marks are the means around their 10% and 90% points. Its count includes its share of the bonds, so a formally empty shell has one too.", "In our tests against measurement (in arXiv:1505.05245 and arXiv:2007.11150), r²SCAN put the d states of Zn and Cd 1.6 to 3.2 eV too high.", "Energies are from the valence-band top, and states are counted down to −12 eV, or −17 for Cd 4d and Cl 3p. A shell may have gaps between its marks, so its centre is a mean and needn't be a level. Weight in a distant band can pull a mark far out, and the centre too.", "The shares of the highest filled and the lowest empty state are means over any states that are degenerate with them. Those within 0.3 eV can differ, since a flatter band nearby can outweigh that state.", "The rest of the states lies in shells that aren't named, such as most elements' outer s, or in no orbital, as between the atoms. Most metals' empty p shells aren't projected on, so their neighbours' counts and shares take in part of that weight.", "The remaining notes are on the crystal's structure and ground state.", "Without a U, the gap in r²SCAN+rVV10 of a compound with moments on an open d shell can be several times too narrow.", "r²SCAN+rVV10 can choose the wrong magnetic order, or give one to a crystal that really has none."], "caution": "The crystal's structure or ground state is in some doubt; see the notes after the results.", "structure": {"cell": {"a": 7.545, "b": 9.776, "c": 6.49, "beta": 109.89}, "sites": [["Cd", "2a", 0, 0, 0], ["Ru", "2c", 0, 0, 0.5], ["Cl", "4i", 0.2644, 0, 0.3921], ["Cl", "8j", 0.132, 0.1668, 0.7671]], "relaxed_in": "r²SCAN+rVV10", "starting_structure": "a calculated one from the Alexandria database"}, "values": {"filled_shells": {"Cd 4d": {"electrons_per_atom": 10.0, "centre_eV": -7.49, "lower_mark_eV": -7.6, "upper_mark_eV": -6.9}, "Ru 4d": {"electrons_per_atom": 6.3, "centre_eV": -3.2, "lower_mark_eV": -4.9, "upper_mark_eV": -0.4}, "Cl 3p": {"electrons_per_atom": 5.4, "centre_eV": -2.52, "lower_mark_eV": -4.7, "upper_mark_eV": -1.0}}, "shares_within_0.3_eV_of_the_valence_band_top_percent": {"Ru 4d": 66, "Cl 3p": 30, "the rest": 4}, "shares_within_0.3_eV_of_the_conduction_band_bottom_percent": {"Ru 4d": 68, "Cl 3p": 30, "the rest": 2}, "shares_of_the_highest_filled_state_percent": {"Ru 4d": 65, "Cl 3p": 32, "the rest": 3}, "shares_of_the_lowest_empty_state_percent": {"Ru 4d": 69, "Cl 3p": 29, "the rest": 2}}, "ground_state": {"method": "r²SCAN+rVV10", "program": "our DFT code", "energy_above_hull_meV_per_atom": 75, "magnetic_order": "antiferromagnetic"}, "notes_on_the_results": {"notes": ["The remaining notes are on the crystal's structure and ground state.", "The ground state leaves out spin–orbit coupling, which is strong on Ru, and can change or remove the moments, and with them the order and any gap."]}, "run_times": {"this_property": ["Our DFT code, r²SCAN+rVV10 single point with density of states (16 atoms, 4×4×4 k-mesh, 8×8×8 k-mesh for the density of states, spin-polarised): 79 s on 16 vCPUs (Intel Xeon)."]}}